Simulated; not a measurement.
{"step": "SiFN(CH3)2* → SiN(CH3)2* + F*", "face": "C54-TiSi₂(131)", "about": "Part of a network of reactions for the thermal atomic layer deposition of TiSi2 on itself. The slab was cut from the crystal at rev-vdW-DF2's lattice (a = 4.805, b = 8.267, c = 8.541 Å), and is 7.5 Å thick, with its lowest 50% of atoms held and Si and Ti outermost. In rev-vdW-DF2 its surface energy is 10% above that of the lowest face that was tried, (111), at chemical potentials midway between those of the film's equilibria with its two neighbouring solids. In rev-vdW-DF2's tests of this slab with Cl, CO and an adatom, a finer k-mesh than the energies' moved an energy of adsorption by up to 0.01 eV (0.8%), a wider cell (where the site was the same) by 0.008 eV (0.5%), and more held layers by 0.01 eV (0.7%), where the percentages are of those energies' mean size. By rev-vdW-DF2's static energies this ending would take up more Si even at the film's Si-poor limit, so a lone fragment here binds to a face that would probably be partly covered. The film is taken to be this form of the crystal, though it may grow in another, or be amorphous.", "method": "Plane-wave PAW DFT in our DFT code. rev-vdW-DF2 made the structures and vibrations, from starts that learned potentials proposed, and r²SCAN+rVV10, optB88-vdW and RPBE are single points on those structures. optB88-vdW is close kin to rev-vdW-DF2, so their agreement shows little, and RPBE has no dispersion, so it binds large fragments too weakly. A star marks what is adsorbed. Each fragment is alone in its cell on a clean face, where a film that grows is crowded and rough. Energies are electronic, with no zero-point energy unless they say so. The slab is Ti24Si48, with its lowest 36 atoms held, in a cell of 1.11 nm² by 25 Å, with a dipole correction. Its k-mesh is 2×2 shifted for structures and 3×3 shifted for energies, which are extrapolated from a Gaussian smearing of 0.2 eV. Each energy had a search for lower electronic states. rev-vdW-DF2's also tested for a magnet, and the other methods have spin only where it found one. Wavenumbers are with the slab held still, so by the reduced mass the stretch of a bond to one of its atoms is too low, by up to about half where that atom is much the lighter. Reactants and products are each at their lowest found, and apart, from runs that aren't among those timed here. Atoms count as bonded within 1.22 times the sum of their covalent radii plus 0.1 Å, and hollows of different stacking aren't told apart.", "search": "The learned potential PET-MAD began 18 scans and 40 guesses with the bonds half made, and refined the lowest, which it also tried at 24 other places. Another learned potential climbed from 32 copies of the lowest tops. DFT tried 2 of the lowest paths, and a lower one may exist. Moves between sites and conformers are taken to be faster than the step. One calculator jumped between all these structures, which is the likely cause of any warning on its trajectory's energy.", "known_errors": ["Against 15 barriers of small molecules on Ru, Rh, Ir and NiAl, derived from measurements (three are those of functionals that match molecular beams, one of them RPBE), the mean absolute error was 0.41 eV (46% of the mean size) in rev-vdW-DF2, 0.50 (55%) in r²SCAN+rVV10, 0.35 (39%) in optB88-vdW and 0.16 (18%) in RPBE. On average rev-vdW-DF2 put the 7 from the gas 0.56 eV (77%) too low, the 5 splittings on the surface 0.29 eV (31%) too low and the 3 recombinations 0.28 eV (22%) too high. In rev-vdW-DF2, 29 differences between them of over 0.2 eV (0.87 on average) were 58% off, and 86% had the right sign. So rev-vdW-DF2 missed our pass mark (0.2 eV and 25%, with differences under 50% off and 85% right in sign). RPBE met it. Trends between faces are barely tested. No measured case had a halogen, a precursor or a large ligand, or was on Mo or a silicide.", "A random 162 steps were searched again on PET-MAD alone, about three times as hard and from another seed. In rev-vdW-DF2 its top was over 0.1 eV lower (about 14% of a typical barrier) in 24, and that much higher in 11. Only 10 of the lower ones were converged saddles that lead to the products, and those were at most 0.5 eV lower.", "As a test of the program alone, VASP made r²SCAN+rVV10 single points on the same structures for 1099 steps of smaller fragments without spin. Its barriers differed from our DFT code's by a mean 0.004 eV (0.6% of their mean size), and by at most 0.03."], "outcome": "The top is a saddle that was converged on DFT's forces, with a negative curvature along its mode. DFT relaxations from its two sides gave the structures before and after it. Those could stop at 0.05 eV/Å, so either may be a shelf and no true minimum.", "top_above_the_reactants_eV": {"rev-vdW-DF2": 0.11, "r²SCAN+rVV10": 0.16, "optB88-vdW": 0.11, "RPBE": 0.09, "range": "0.07 eV, 60% of their mean size (0.05 eV without RPBE)"}, "reaction_energy_eV": {"rev-vdW-DF2": -0.6, "r²SCAN+rVV10": -0.48, "optB88-vdW": -0.63, "RPBE": -0.63, "range": "0.15 eV, 26% of their mean size (0.15 eV without RPBE)", "signs": "agree"}, "rates": {"about": "By transition-state theory, at kT/h over the highest in free energy of the top and the two sides, with no tunnelling, diffusion or count of equivalent paths. Where two fragments meet, a constant is per site, and is to be multiplied by both coverages. The adsorbate's atoms vibrate harmonically on a rigid slab, with imaginary modes and those under 50 cm⁻¹ raised to that, which understates the entropy of what is loosely bound.", "°C": [200, 300, 400], "forward": {"rev-vdW-DF2_zero_point_change_to_the_top_eV": -0.01, "rev-vdW-DF2_prefactor_over_the_top_at_300_°C_per_s": "4.6e+12", "log10_rate_constant_per_s": {"rev-vdW-DF2": [11.6, 11.8, 11.9], "r²SCAN+rVV10": [11.0, 11.3, 11.6], "optB88-vdW": [11.6, 11.8, 12.0], "RPBE": [11.9, 12.0, 12.1], "range": [0.9, 0.7, 0.5], "range_without_RPBE": [0.6, 0.5, 0.4]}}, "backward": {"rev-vdW-DF2_zero_point_change_to_the_top_eV": 0.01, "rev-vdW-DF2_prefactor_over_the_top_at_300_°C_per_s": "1.9e+12", "log10_rate_constant_per_s": {"rev-vdW-DF2": [4.6, 5.9, 6.8], "r²SCAN+rVV10": [5.3, 6.5, 7.4], "optB88-vdW": [4.3, 5.7, 6.7], "RPBE": [4.5, 5.9, 6.8], "range": [1.0, 0.8, 0.7], "range_without_RPBE": [1.0, 0.8, 0.7]}}}, "in_rev-vdW-DF2": {"apart": {"SiFN(CH3)2*": "N to 1 Ti; Si to 3 Si and 2 Ti; F to 1 Ti", "SiN(CH3)2*": "N to 1 Ti; Si to 3 Si and 2 Ti", "F*": "F to 1 Ti"}, "along_the_path": {"before": {"eV_against_the_top_on_the_structures_mesh": -0.09, "parting_Si10–F11_Å": 1.79, "bonded": "N to 1 Ti; Si to 3 Si and 2 Ti; F to 1 Ti"}, "top": {"eV_against_the_top_on_the_structures_mesh": 0.0, "parting_Si10–F11_Å": 2.2, "bonded": "N to 1 Ti; Si to 3 Si and 2 Ti; F to 1 Ti"}, "after": {"eV_against_the_top_on_the_structures_mesh": -0.13, "parting_Si10–F11_Å": 3.01, "bonded": "N to 1 Ti; Si to 3 Si and 2 Ti; F to 1 Ti"}}, "at_the_top": {"bonds_to_the_slab_Å": {"N5–Ti(s)": [2.46], "Si10–Si(s)": [2.33, 2.34, 2.46], "Si10–Ti(s)": [2.67, 2.75], "F11–Ti(s)": [1.95]}, "own_bonds_Å": {"C1–N5": 1.48, "N5–C6": 1.48, "N5–Si10": 1.79, "Si10–F11": 2.2}, "bader_charge_e": -0.7, "bader_charges_e": {"C1": 0.3, "N5": -1.42, "C6": 0.31, "Si10": 0.76, "F11": -0.75}, "work_function_eV": {"clean": 4.38, "with_it": 4.01}, "d_band_centre_of_the_bonded_atoms_when_clean_eV": 0.95, "largest_move_of_a_slab_atom_Å": 0.21, "wavenumbers_cm-1": "143i 84 103 138 155 190 204 236 240 283 357 363 403 441 621 913 1018 1079 1107 1133 1222 1391 1417 1418 1434 1435 1454 2907 2923 2972 2984 3013 3027", "structure_Å": "C1 0.00 0.00 3.01; H2 0.32 0.61 3.87; H3 -0.51 -0.90 3.38; H4 -0.71 0.58 2.40; N5 1.17 -0.40 2.19; C6 2.17 -1.07 3.03; H7 2.46 -0.43 3.88; H8 3.07 -1.30 2.45; H9 1.75 -2.01 3.42; Si10 1.72 0.77 0.94; F11 3.61 1.31 1.93; Ti(s) 0.60 -1.49 0.05; Si(s) 2.80 -0.43 -0.75; Si(s) -0.19 0.84 -0.62; Si(s) 1.54 2.89 0.00; Ti(s) 4.19 1.61 0.09"}}, "run_times": ["a search for a fragment's poses with the learned potential PET-MAD (83 atoms): 728 s on 16 vCPUs (AMD EPYC).", "a search for a step's saddles with the learned potential PET-MAD (83 atoms): 591 s on 16 vCPUs (AMD EPYC).", "rev-vdW-DF2 search for a saddle and its ends in our DFT code, with the learned potential PET-MAD choosing the steps (83 atoms): 372 s on 16 vCPUs (Intel Xeon).", "rev-vdW-DF2 relaxation of a slab in our DFT code (72 atoms): 31 s on 16 vCPUs (AMD EPYC).", "rev-vdW-DF2 single point on a slab in our DFT code, with a search for lower electronic states, 3 runs (72 to 83 atoms): 14 to 723 s each on 16 vCPUs (AMD EPYC, Intel Xeon).", "r²SCAN+rVV10 single point on a slab in our DFT code, with a search for lower electronic states, 2 runs (72 to 83 atoms): 104 to 340 s each on 16 vCPUs (AMD EPYC, Intel Xeon).", "optB88-vdW single point on a slab in our DFT code, with a search for lower electronic states, 2 runs (72 to 83 atoms): 31 to 37 s each on 16 vCPUs (AMD EPYC).", "RPBE single point on a slab in our DFT code, with a search for lower electronic states, 2 runs (72 to 83 atoms): 40 to 62 s each on 16 vCPUs (Intel Xeon).", "searches for saddles and their ends with a learned potential, and not DFT (83 atoms): 27 s on one shared H100.", "rev-vdW-DF2 force constants of an adsorbate by finite differences in our DFT code, 2 runs (83 atoms): 336 to 513 s each on 16 vCPUs (AMD EPYC)."]}